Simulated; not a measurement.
{"formula": "Sc2InTe4", "space_group": "Cmcm", "property": "electric field gradients and quadrupole couplings", "method": {"name": "r²SCAN+rVV10", "program": "dft", "known_error": "In our tests on 74 crystals, 83 quadrupole couplings of various elements lay typically 10% from the measured ones, and within 25% four times in five, though small ones can be far off."}, "notes": ["The gradients are for atoms at rest. Vzz is the tensor's principal value of largest size. A coupling is the size of eQVzz/h, for the isotope's tabulated quadrupole moment Q (Stone, IAEA, INDC(NDS)-0833, 2021). A site's number counts its element's sites in the structure's order.", "Spin–orbit coupling is left out, which can move the gradients at and beside In and Te. In our tests it moved some heavy elements' by next to nothing, and Bi's in Bi₂Se₃ by over half."], "caution": "Some of these results are doubtful; see the notes after them.", "values": {"sites": {"Sc": {"Vzz_1e21_V_per_m2": -0.8, "asymmetry": 0.49, "isotope": "45Sc", "quadrupole_coupling_size_MHz": 4.27, "highest_NQR_line_MHz": 0.892}, "In": {"Vzz_1e21_V_per_m2": 12.7, "asymmetry": 0.2, "Vzz_axis": "along c", "isotope": "115In", "quadrupole_coupling_size_MHz": 238, "highest_NQR_line_MHz": 39.5}, "Te1": {"Vzz_1e21_V_per_m2": -9.34, "asymmetry": 0.0}, "Te2": {"Vzz_1e21_V_per_m2": 19.3, "asymmetry": 0.54}, "Te3": {"Vzz_1e21_V_per_m2": 9.33, "asymmetry": 0.75}}}, "structure": {"cell": {"a": 4.079, "b": 13.773, "c": 14.593}, "sites": [["Sc", "8f", 0, 0.364, 0.064], ["In", "4c", 0, 0.1032, 0.25], ["Te", "4a", 0, 0, 0], ["Te", "4c", 0, 0.4454, 0.25], ["Te", "8f", 0, 0.2742, 0.6165]], "relaxed_in": "r²SCAN+rVV10", "starting_structure": "a calculated one from the Alexandria database"}, "ground_state": {"method": "r²SCAN+rVV10", "program": "dft", "energy_above_hull_meV_per_atom": 85, "magnetic_order": "none"}, "notes_on_the_results": {"notes": ["By Löwdin's projections, In's p orbital along the axis of Vzz holds 0.39 electrons, and the two across it 0.52 each on average. These counts move charge from anions to cations, so they compare only between sites with like neighbours, and to about 0.03 electron. In our tests an imbalance of under 0.2 electron followed the gradient poorly.", "At Sc, Te1, Te2 and Te3, a coarser mesh of k-points may change the gradient by up to a quarter, or by 0.04 × 10²¹ V/m² where it is small."]}, "run_times": {"this_property": ["r²SCAN+rVV10 single point with electric field gradients, 2 runs (14 atoms): 16 s (240 k-points) and 28 s (576 k-points) on 16 vCPUs (AMD EPYC).", "r²SCAN+rVV10 single point (14 atoms, 240 k-points): 25 s on 16 vCPUs (AMD EPYC).", "Together these used 18 vCPU-minutes."]}}